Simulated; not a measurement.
{"subject": "Diffusion of one Mo adatom on Co(0001) with Bi in a quarter of its top layer", "series": ["Adatoms on Co(0001) with Bi in a quarter of its top layer, in which the adatom changes", "Mo adatoms on Co(0001), with a solute in a quarter of its top layer, in which the solute changes"], "substrate": "The cell has Bi₄Co₆₀ and one adatom, in 10.06 × 10.06 Å at 60°, and is 22.0 Å high. It was cut from the hcp crystal (a = 2.516 Å in RPBE, and r²SCAN+rVV10's c/a of 1.626), with close-packed rows along x, and its lowest 32 atoms are held. The added element's arrangement is a chosen model, p(2×2), and wasn't compared with others, such as mixed, clustered or misfitted ones. In RPBE the slab's moments of over 0.3 μB are all parallel. The clean slab was relaxed in each semilocal method, also from one random shake, which found nothing lower by over 0.02 eV. No other reconstruction was tried, whatever the real face does.", "method": {"RPBE": "Plane-wave PAW in the DFT code, with a cutoff of 420 eV (the middle of a smooth one), 3 × 3 k-points centred on Γ, Gaussian smearing of 0.15 eV extrapolated to zero, and a dipole correction. Spin is collinear, with a free moment. Each site and saddle is converged to 0.03 eV/Å on DFT's own forces, and each saddle's DFT curvature along its path is negative or nearly zero, unless a doubt says otherwise. Forces had an SCF tolerance of 1e-6 eV an atom, which is looser than the default. Each energy had the default, and the program's search for lower electronic states. In a magnetic slab that search keeps the order of the slab's moments.", "r²SCAN+rVV10": "Converged in the same way at its own lattice constant (-2.1%), with a cutoff of 510 eV. RPBE's points didn't give its barriers, so it had a search of its own, from those paths.", "search": "The learned potential PET-OMat-S v1.0.0, corrected to this case's 29 RPBE points, proposed the structures. From 9 unlike places it found 3 sites and traced 1 path between sites, and 5 exchanges with one surface atom, of which DFT followed the lowest if it came within about 0.6 eV of the hops. Every energy here is DFT's, but which sites a saddle joins, and the stability of each point in other directions, rest on that corrected potential.", "left_out": "The energies have no zero-point or thermal part, and no spin–orbit coupling. The cell is neutral, and the surface has no defects but those named."}, "known_errors": ["No measurement on a strained, capped, alloyed or partly covered metal was compared. Against 87 measured barriers on flat faces, mostly of metals, r²SCAN+rVV10's median error is 26% (0.08 eV), more often too high than too low, which misses our mark of 20%. Between cases that share an adatom or a substrate and differ by over 0.1 eV, it has the right order in 169 of 186 pairs, with a mean error of 47% of the mean difference. The measurements have errors too, and those of different laboratories sometimes differ severalfold. On the 67 that all three have, the median errors are 25% in r²SCAN+rVV10, 26% in PBEsol and 19% in RPBE.", "Against 26 measured adsorption energies of metal atoms, nearly all on metals, r²SCAN+rVV10's median error is 26% (0.53 eV; always guessing the measured median gives 15%), and it binds too strongly in 21. That misses our mark of 10%.", "A harder search from other starts, begun on another potential, was made for 24 random cases of this sort. It changed none of 31 barriers by over 0.03 eV, and 2 more had a value in only one of the searches. Rearranged structures are only met by chance, and it met one over 0.1 eV below the usual search's lowest in 1 of those cases. In one its lowest site was 1.6 eV (20%) higher.", "In 15 random cases on flat metals, two more layers with a finer k-mesh and more vacuum changed barriers by a mean of 0.01 eV (2% of their mean size) and at most 0.03 eV, and adsorption energies by a mean of 0.04 eV (1% or less of their mean size) and at most 0.14 eV. In 1 case the larger cell gave no barrier. In one more the two cells' lowest sites were unlike structures, 2.8 eV apart.", "In 11 random cases on flat metals, a wider cell changed barriers by a mean of 0.01 eV (3% of their mean size) and at most 0.07 eV, and adsorption energies by a mean of 0.04 eV (1% of their mean size) and at most 0.11 eV. In one more the two cells' lowest sites were unlike structures, 1.1 eV apart."], "meanings": "An adsorption energy is from the clean slab and the free atom, and is negative where the atom binds. A barrier for hopping is the highest saddle on the lowest route that was found from the adatom's lowest site to a copy of it, less that site's energy. A structure counts as rearranged, and not as a site, if an atom of the slab has left its place, or if the adatom lies over 2 Å below where it would touch the slab from above (by covalent radii).", "doubts": ["Some of these results are doubtful; see the notes after them."], "energies_eV": {"barrier for hopping, in the easiest direction": {"RPBE": 0.676, "r²SCAN+rVV10": 0.697}, "adsorption energy": {"RPBE": -3.016, "r²SCAN+rVV10": -3.123}, "energy after an exchange, from the adatom's lowest site": {"RPBE": -2.087}, "adsorption energy in the rearranged structure": {"RPBE": -5.156}}, "not_found": ["The barrier for exchange with a surface atom isn't given, as the searches disagree on the route. RPBE's has its top at 0.61 eV, and at 0.70 in r²SCAN+rVV10, whose own search found another at 0.44. Which of them is right wasn't settled."], "rates_per_second": {"about": "At 25, 100, 250 and 400 °C, for crossing one copy of that saddle from the site that its barrier counts from, by transition-state theory with no tunnelling or recrossing. Every method takes RPBE's prefactors, which treat the adatom alone, on a held slab, as a quantum harmonic oscillator. The prefactors haven't been checked against measurements, and an error of 0.1 eV in a barrier changes a rate 49-fold at 25 °C and 5.6-fold at 400 °C.", "hopping, in the easiest direction": {"prefactor": "2.2e12, 2.2e12, 2.2e12, 2.2e12 (from vibrations of 3.4, 3.4 and 5.0 THz at the site, and 4.4 and 6.0 THz across the saddle)", "RPBE": "8.2e0, 1.6e3, 6.8e5, 1.9e7", "r²SCAN+rVV10": "3.6e0, 8.5e2, 4.3e5, 1.3e7"}}, "routes_in_RPBE": {"barrier for hopping, in the easiest direction": "Routes of this height span the whole plane. On the corrected potential one of them has 2 moves, of 2.9 and 2.9 Å, and advances by (2.5, -4.3) Å."}, "sites_and_saddles_in_RPBE": {"lowest site": {"place": "an hcp hollow (above an atom of the second layer)", "nearest_neighbours_A": "3 Co at 2.32, 3 Bi at 2.97", "height_over_the_clean_slab's_outermost_atom_A": 0.52, "most_displaced_atom_of_the_slab": "Bi, by 0.19 Å", "adatom's_Bader_charge_e": 0.26, "adatom's_Hirshfeld_moment_muB_along_the_top_layer's": -0.33, "change_in_the_work_function_eV": -0.26, "atoms_around_the_adatom_A": "Mo 0.00 0.00 0.00; Co -1.33 -0.77 -1.74; Co 0.00 1.54 -1.74; Co 1.33 -0.77 -1.74; Bi -2.56 1.48 -0.34; Bi 0.00 -2.95 -0.34; Bi 2.56 1.48 -0.34; Co 0.00 0.00 -3.71"}, "saddle of the hop": {"energy_over_the_lowest_site_eV": 0.676, "nearest_neighbours_A": "1 Co at 2.13, 1 Co at 2.55", "height_over_the_clean_slab's_outermost_atom_A": 0.44, "most_displaced_atom_of_the_slab": "Bi, by 0.76 Å", "adatom's_Bader_charge_e": 0.31, "adatom's_Hirshfeld_moment_muB_along_the_top_layer's": -0.49, "change_in_the_work_function_eV": -0.13, "adatom's_rough_share_of_the_motion_along_the_path": 0.78, "atoms_around_the_adatom_A": "Mo 0.00 0.00 0.00; Co 0.44 0.52 -2.02; Co -2.04 0.05 -1.53; Co 1.29 -1.86 -1.51; Bi -1.22 -2.47 0.05; Bi 1.57 2.46 -0.21; Co -0.97 2.43 -1.60; Co 2.79 0.28 -1.62; Co 0.28 -1.23 -3.65; Co -1.01 0.97 -3.72; Bi -3.44 2.32 -0.47"}, "saddle of the exchange, whose barrier isn't given": {"energy_over_the_lowest_site_eV": 0.615, "nearest_neighbours_A": "2 Co at 2.20, 1 Bi at 2.78", "height_over_the_clean_slab's_outermost_atom_A": 0.16, "most_displaced_atom_of_the_slab": "Bi, by 1.39 Å, with its neighbours 2 Co at 2.69, 1 Mo at 2.78 Å", "adatom's_Bader_charge_e": 0.41, "adatom's_Hirshfeld_moment_muB_along_the_top_layer's": -1.11, "change_in_the_work_function_eV": 0.0, "adatom's_rough_share_of_the_motion_along_the_path": 0.6, "atoms_around_the_adatom_A": "Mo 0.00 0.00 0.00; Co 1.39 0.83 -1.49; Co -1.39 0.83 -1.49; Bi 0.00 -2.71 0.62; Co -2.13 -1.58 -1.30; Co 2.14 -1.58 -1.30; Co 0.00 2.87 -1.34; Co 0.00 1.36 -3.41; Co -1.24 -0.82 -3.36; Co 1.24 -0.82 -3.36; Bi -2.49 2.79 0.05; Bi 2.50 2.78 0.05; Co -3.72 0.65 -1.42; Co 3.73 0.65 -1.42"}, "end of the exchange": {"energy_over_the_lowest_site_eV": -2.087, "nearest_neighbours_A": "1 Co at 2.49, 2 Co at 2.51, 2 Co at 2.55, 2 Co at 2.56, 2 Co at 2.62, 1 Bi at 2.87", "height_over_the_clean_slab's_outermost_atom_A": -1.19, "most_displaced_atom_of_the_slab": "Bi, by 2.08 Å, with its neighbours 2 Co at 2.69, 1 Mo at 2.87 Å", "adatom's_Bader_charge_e": 0.47, "adatom's_Hirshfeld_moment_muB_along_the_top_layer's": -0.63, "change_in_the_work_function_eV": 0.15, "atoms_around_the_adatom_A": "Mo 0.00 0.00 0.00; Co 0.00 -1.47 -2.00; Co -1.28 0.73 -2.03; Co 1.28 0.73 -2.03; Co -1.27 2.21 -0.06; Co 1.27 2.21 -0.06; Co 2.56 0.00 -0.05; Co -2.56 0.00 -0.05; Co 1.33 -2.25 -0.04; Co -1.33 -2.25 -0.04; Bi 0.00 -1.79 2.25; Co 0.00 2.89 -2.02; Co -2.51 -1.45 -2.02; Co 2.51 -1.45 -2.02; Co 0.00 0.00 -4.08"}, "other site 1": {"energy_over_the_lowest_site_eV": 0.033, "place": "an fcc hollow (above no atom of the second layer)", "nearest_neighbours_A": "3 Co at 2.36, 3 Bi at 2.96", "height_over_the_clean_slab's_outermost_atom_A": 0.61, "most_displaced_atom_of_the_slab": "Bi, by 0.20 Å", "adatom's_Bader_charge_e": 0.25, "adatom's_Hirshfeld_moment_muB_along_the_top_layer's": 0.16, "change_in_the_work_function_eV": -0.24, "atoms_around_the_adatom_A": "Mo 0.00 0.00 0.00; Co -1.30 0.75 -1.82; Co 1.30 0.75 -1.82; Co 0.00 -1.50 -1.82; Bi -2.54 -1.47 -0.41; Bi 0.00 2.93 -0.42; Bi 2.54 -1.47 -0.41; Co -1.28 -0.74 -3.80; Co 0.00 1.48 -3.80; Co 1.28 -0.74 -3.80"}, "rearranged structure": {"energy_over_the_lowest_site_eV": -2.14, "nearest_neighbours_A": "2 Co at 2.49, 1 Co at 2.55, 6 Co at 2.57, 1 Bi at 2.89", "height_over_the_clean_slab's_outermost_atom_A": -1.18, "most_displaced_atom_of_the_slab": "Bi, by 2.13 Å, with its neighbours 2 Co at 2.68, 1 Mo at 2.89 Å", "adatom's_Bader_charge_e": 0.47, "adatom's_Hirshfeld_moment_muB_along_the_top_layer's": -0.62, "change_in_the_work_function_eV": 0.16, "atoms_around_the_adatom_A": "Mo 0.00 0.00 0.00; Co -1.24 0.75 -2.03; Co 0.02 -1.45 -2.03; Co 1.31 0.75 -2.05; Co -1.25 2.24 -0.05; Co 2.57 0.01 -0.07; Co 1.31 -2.21 -0.05; Co 1.30 2.22 -0.07; Co -1.24 -2.25 -0.06; Co -2.57 0.05 -0.06; Bi -1.57 -0.91 2.24; Co -2.48 -1.43 -2.02; Co 0.02 2.91 -2.02; Co 2.53 -1.44 -2.02; Co 0.02 0.01 -4.09"}}, "in_the_other_searches": {"r²SCAN+rVV10": {"lowest site": {"place": "an fcc hollow (above no atom of the second layer)", "nearest_neighbours_A": "3 Co at 2.42, 3 Bi at 2.89", "size_of_the_adatom's_moment_muB": 1.23}, "saddle of the easiest hop": {"nearest_neighbours_A": "1 Co at 2.17, 1 Co at 2.55, 1 Bi at 2.72", "size_of_the_adatom's_moment_muB": 0.82}}}, "clean_surface": {"work_function_eV": {"RPBE": 3.82, "r²SCAN+rVV10": 4.08}, "largest_Hirshfeld_moment_of_an_atom_muB": {"RPBE": 1.8, "r²SCAN+rVV10": 1.85}}, "free_atom": {"moment_muB": {"RPBE": 6.0, "r²SCAN+rVV10": 6.0}}, "notes_on_the_results": {"doubts": ["The search met a structure in which the atom has gone beneath the surface, or displaced or reacted with its atoms, and which is 2.14 eV lower in RPBE and 1.78 eV lower in r²SCAN+rVV10. So any barriers are those of a metastable adatom, and the barrier to that structure, which wasn't calculated, may be lower."]}, "run_times": ["r²SCAN+rVV10 relaxation of a bulk metal in the DFT code (2 atoms): 14 s on 8 vCPUs (AMD EPYC).", "r²SCAN+rVV10 relaxation of a clean slab (64 atoms): 386 s on 16 vCPUs (AMD EPYC).", "RPBE relaxation of a bulk metal in the DFT code (2 atoms): 13 s on 8 vCPUs (AMD EPYC).", "RPBE relaxation of a clean slab, 2 runs (64 atoms): 40 to 476 s each on 16 vCPUs (AMD EPYC, Intel Xeon).", "search for sites and paths on the learned potential PET-OMat-S v1.0.0 (65 atoms): 145 s on 8 vCPUs (Intel Xeon).", "RPBE single points that steer the search in the DFT code, 5 runs (65 atoms): 247 to 609 s each on 16 vCPUs (AMD EPYC, AMD EPYC 9755, Intel Xeon).", "search for sites and paths on the learned potential PET-OMat-S v1.0.0, corrected to the DFT points so far, 15 runs (65 atoms): 143 to 371 s each on 8 vCPUs (AMD EPYC, Intel Xeon).", "RPBE points that settle a minimum, and its search for lower states, in the DFT code, 3 runs (65 atoms): 381 to 525 s each on 16 vCPUs (Intel Xeon).", "RPBE points that settle a saddle, and its search for lower states, in the DFT code, 2 runs (65 atoms): 384 to 941 s each on 16 vCPUs (AMD EPYC, Intel Xeon).", "RPBE single point of a clean slab, with the search for lower states, in the DFT code (64 atoms): 211 s on 16 vCPUs (AMD EPYC).", "RPBE states of a free atom in the DFT code (1 atoms): 9 s on 8 vCPUs (AMD EPYC).", "RPBE single points for the adatom's vibrations in the DFT code, 2 runs (65 atoms): 409 to 718 s each on 16 vCPUs (AMD EPYC 9755, Intel Xeon).", "r²SCAN+rVV10 single point of a clean slab, with the search for lower states, in the DFT code (64 atoms): 570 s on 16 vCPUs (Intel Xeon).", "r²SCAN+rVV10 states of a free atom in the DFT code (1 atoms): 32 s on 8 vCPUs (AMD EPYC).", "r²SCAN+rVV10 points that settle a minimum, and its search for lower states, in the DFT code, 4 runs (65 atoms): 607 to 811 s each on 16 vCPUs (AMD EPYC, Intel Xeon, Intel Xeon 6975P-C).", "r²SCAN+rVV10 points that settle a saddle, and its search for lower states, in the DFT code, 3 runs (65 atoms): 1,957 to 3,243 s each on 16 vCPUs (AMD EPYC 9755, Intel Xeon).", "r²SCAN+rVV10 single points that steer the search in the DFT code, 2 runs (65 atoms): 747 to 779 s each on 16 vCPUs (AMD EPYC 9755, Intel Xeon).", "RPBE points that settle a minimum, and its search for lower states, in the DFT code (65 atoms): 34 s on one H100.", "RPBE points that settle a saddle, and its search for lower states, in the DFT code (65 atoms): 38 s on one H100.", "r²SCAN+rVV10 points that settle a saddle, and its search for lower states, in the DFT code, 3 runs (65 atoms): 69 to 101 s each on one H100.", "r²SCAN+rVV10 single points that steer the search in the DFT code, 3 runs (65 atoms): 22 to 28 s each on one H100.", "r²SCAN+rVV10 points that settle a minimum, and its search for lower states, in the DFT code, 2 runs (65 atoms): 44 to 64 s each on one H100."]}